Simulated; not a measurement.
{"formula": "Na6ZnS4", "space_group": "P6_3mc", "property": "large polarons", "method": {"name": "r²SCAN, by Fröhlich's model and Feynman's solution of it, from the band masses, the Born charges and the vibrations at Γ", "program": "dft", "known_error": "In our tests on six simple semiconductors and halides, the electrons' coupling lay within 20% of the value that follows from measurements in five (listed by Devreese, arXiv:cond-mat/0004497) and was half of it in CuCl (whose measured phonon we took from memory), and holes, edges of d or f bands and compounds of Pb, Bi or Po weren't tested."}, "notes": ["Masses are in electron masses, at the polar phonons' energy from each band edge, and α is the Fröhlich coupling. The model leaves out short-range forces, which can trap a carrier whatever its α.", "The remaining notes are on the crystal's structure and ground state.", "The gap in r²SCAN is typically 20 to 30% too narrow, by our tests."], "structure": {"cell": {"a": 8.889, "c": 6.867}, "sites": [["Na", "6c", 0.1475, 0.8525, 0], ["Na", "6c", 0.4699, 0.5301, 0.327], ["Zn", "2b", "1/3", "2/3", 0.7101], ["S", "2b", "1/3", "2/3", 0.0549], ["S", "6c", 0.188, 0.812, 0.6033]], "relaxed_in": "r²SCAN", "starting_structure": "a calculated one from the Materials Project"}, "values": {"electron_frohlich_coupling": 1.64, "electron_polaron_binding_meV": 59, "electron_polaron_mass_m_e": 0.41, "hole_frohlich_coupling": 3.49, "hole_polaron_binding_meV": 129, "hole_polaron_mass_m_e": null, "mean_longitudinal_polar_phonon_meV": 35}, "ground_state": {"method": "r²SCAN", "program": "dft", "energy_above_hull_meV_per_atom": 0, "magnetic_order": "none"}, "notes_on_the_results": {"notes": ["ε∞ is 3.61 and ε₀ is 7.97, and 1/ε∞ − 1/ε₀, as a mean over directions, is 0.151. The longitudinal polar modes that screen most lie between 29 and 41 meV.", "Electrons, at Γ: the conductivity mass is 0.30, and α uses ⟨√m⟩² = 0.30. Summed over the polar modes, α is 1.64, and with a mean phonon of 35 meV the length √(ħ/2mω) is 19.0 Å. The polaron is bound by 59.0 meV, and its mass is 0.41.", "Holes, at Γ: the conductivity mass is 1.1, and α uses ⟨√m⟩² = 1.4. Summed over the polar modes, α is 3.49, and with a mean phonon of 35 meV the length √(ħ/2mω) is 8.9 Å. The polaron is bound by 129 meV, and its mass is 3.3. With the band's anisotropy, the coupling adds to the polaron's mass, to first order, as α = 5.04 would in a round band. By direction and band, the masses run from about 0.33 to 3.3 or more, so one mass stands for them only roughly. The band is no ellipsoid, and by a rough estimate its warping could change the polaron's mass by over a fifth. So the polaron's mass counts as no value.", "Each band within 0.12 eV of an edge is calculated out to 0.4 Å⁻¹ from it, and interpolated smoothly between the calculated directions. The conductivity mass is from the carriers' mean squared speed in those bands, by Boltzmann's weights. Their kT is set to two fifths of the phonons' energy, so that a parabolic band's current would be carried at that energy.", "For the coupling and the range of masses, a band is taken as a parabola in each direction, which understates α and the polaron's mass where it flattens further out. Where it doesn't reach the phonons' energy, the parabola is fitted where it comes nearest to that, and is rough. In the coupling, a split-off band counts by its Boltzmann factor at 300 K, or is left out if it's over 0.04 eV away and flat in some direction. A polaron's mass is the conductivity mass times the factor that Feynman's whole solution gives for the ellipsoid that best fits its band."]}, "run_times": {"this_property": ["r²SCAN DFPT Γ-point phonons, permittivity and Born charges with their ground state (22 atoms, 36 k-points, further k-points of its own for the field's response): 72 s on 16 vCPUs (AMD EPYC).", "r²SCAN single point with band energies (22 atoms, 36 k-points, bands at 42 k-points): 12 s on 16 vCPUs (AMD EPYC).", "Together these used 22 vCPU-minutes."]}}